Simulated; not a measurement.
{"formula": "Tl2SrVCl6", "space_group": "R-3", "property": "relaxed structure and formation energy", "method": {"name": "r²SCAN+U+rVV10 (U = 1 eV on V)", "program": "our DFT code", "known_error": "On oxides and halides with a U in our tests, it missed measured formation enthalpies by 0.03 eV per atom and volumes by 2% on average. Its competing phases and elements may have used any of our builds. Put on one zero, their energies agreed within 0.13 meV per atom in nine of ten, but about one magnetic run in fifty ended in another state."}, "notes": ["A learned potential took the relaxation's first steps, and DFT finished it. No distortion of lower symmetry was looked for, except any that an order of spins or orbitals brings, so the crystal may be unstable against one.", "The values with spin–orbit coupling rest on a further run, with no atom moved and the spins started along c. All the others leave it out. In our tests on six compounds, our DFT code and VASP differed by 0.01 eV per atom on average in the coupling's effect on the formation energy.", "The hull is built from a list of measured and predicted phases of these elements, in the same method. Most of those were relaxed by a learned potential and then loosely by DFT, which in a few left the potential's cell as it was.", "The energies of the metals with a U, and of O₂, F₂ and Cl₂, each have a shift that is fitted to measured formation enthalpies.", "Our list of phases has no other structure of this formula, so none was compared.", "Its gap is called direct or indirect in the zone of the magnetic cell, which is twice as large as the crystal's primitive cell and folds its bands.", "In our tests on five chlorides and bromides, the gap in r²SCAN with a U was up to 1.5 eV too narrow.", "With spin–orbit coupling a gap in r²SCAN+U+rVV10 is usually too narrow, so it needn't be nearer the real one than the gap without.", "r²SCAN+U+rVV10 can choose the wrong magnetic order, or give one to a crystal that really has none."], "structure": {"cell": {"a": 7.509, "c": 17.165}, "sites": [["Tl", "6c", 0, 0, 0.2643], ["Sr", "3a", 0, 0, 0], ["V", "3b", 0, 0, 0.5], ["Cl", "18f", 0.0317, 0.4386, 0.2492]], "relaxed_in": "r²SCAN+U+rVV10 (U = 1 eV on V)", "before_relaxation": {"source": "a calculated one from the Alexandria database", "space_group": "R-3", "cell": {"a": 7.568, "c": 17.645}, "sites": [["Tl", "6c", 0, 0, 0.2696], ["Sr", "3a", 0, 0, 0], ["V", "3b", 0, 0, 0.5], ["Cl", "18f", 0.0325, 0.4434, 0.2477]]}}, "values": {"formation_energy_eV_per_atom": -1.776, "energy_above_hull_meV_per_atom": 46, "band_gap_eV": 2.77, "gap_is_direct": true, "least_direct_gap_eV": 2.77, "density_g_per_cm3": 4.52, "volume_Å3_per_atom": 27.94, "magnetic_order": "antiferromagnetic", "kind_of_order_is_decided_in_this_method": true, "net_moment_μB_per_formula_unit": 0.0, "formation_energy_with_spin_orbit_eV_per_atom": -1.738, "band_gap_with_spin_orbit_eV": 2.49, "dimensions_of_bonding": 3, "is_polar": false, "nearest_neighbours_Å": {"V–Cl": 2.49, "Sr–Cl": 2.84, "Tl–Cl": 3.19}, "neighbours": {"Tl": "6 Cl (3 at 3.19 and 3 at 3.33 Å) [3 more Cl at 3.94 Å]", "Sr": "6 Cl at 2.84 Å [SrCl₆ octahedron, angles 84 to 96°]", "V": "6 Cl at 2.49 Å [VCl₆ octahedron]", "Cl": "1 V at 2.49 Å, 1 Sr at 2.84 Å and 2 Tl at 3.19 and 3.33 Å"}, "lowest_mixture_of_other_formulas": [{"formula": "TlVCl3", "space_group": "Pnma", "share_of_atoms": 0.5, "formation_energy_eV_per_atom": -1.459, "structure_is_by_analogy": true}, {"formula": "TlSr2Cl5", "space_group": "P2_1/c", "share_of_atoms": 0.4, "formation_energy_eV_per_atom": -2.442, "structure_is_from": "the Materials Project"}, {"formula": "TlCl", "space_group": "Pm-3m", "share_of_atoms": 0.1, "formation_energy_eV_per_atom": -1.158, "structure_is_from": "the Materials Project"}], "energy_above_that_mixture_meV_per_atom": 46}, "notes_on_the_results": {"notes": ["Through its 6 Cl, Tl shares a face with 1 V, edges with 3 Tl and 3 Sr, and corners with 3 V. Through its 6 Cl, Sr shares edges with 6 Tl, and corners with 6 V. Through its 6 Cl, V shares faces with 2 Tl, and corners with 6 Tl and 6 Sr.", "The formation energy is relative to hcp Tl, fcc Sr (ferromagnetic in r²SCAN+rVV10, unlike the real metal; the moments lower that metal by about 8 meV per Sr atom), V's fitted energy and Cl₂'s fitted energy.", "The spins lie 7.2 Å or more apart and hardly couple, so they would be paramagnetic at all but the lowest temperatures.", "Occupations of the d shells' natural orbitals, out of 1 for each spin, with U = 1 eV on V: V, majority 0.99 × 3, 0.15 × 2 and minority 0.12 × 2, 0.03 × 3."]}, "run_times": {"relaxation_and_ground_state": ["The learned potential PET-OMat, first guess at the structure, which DFT may not use (10 atoms): 8 s on 4 vCPUs (AMD EPYC).", "Our DFT code, r²SCAN+U+rVV10 single point, 4 runs (spin-polarised): from 12 s (10 atoms, 3×3×3 k-mesh, light settings) to 22 s (20 atoms, 16 k-points, light settings) on 4 vCPUs (Intel Xeon), summing to 66 s.", "Our DFT code, r²SCAN+U+rVV10 single point, 2 runs (20 atoms, 16 k-points, spin-polarised, light settings): 8 to 13 s each on 16 vCPUs (Intel Xeon).", "Our DFT code, r²SCAN+U+rVV10 relaxation, 4 runs (spin-polarised): from 14 s (10 atoms, 162 k-points, 2 steps) to 47 s (20 atoms, 108 k-points, 2 steps) on 16 vCPUs (Intel Xeon), summing to 94 s.", "Our DFT code, r²SCAN+U+rVV10 single point (10 atoms, 3×3×3 k-mesh, light settings): 14 s on 4 vCPUs (Intel Xeon).", "Our DFT code, r²SCAN+U+rVV10 single point with band energies, 3 runs (20 atoms, spin-polarised): from 20 s (12 k-points, bands at 11 k-points) to 89 s (108 k-points, bands at 73 k-points) on 16 vCPUs (Intel Xeon), summing to 3.3 min.", "Our DFT code, r²SCAN+U+rVV10+SOC single point with band energies, 2 runs (20 atoms, 12 k-points): 62 s (bands at 11 k-points) and 88 s (with a search for the band edges over many further k-points) on 16 vCPUs (Intel Xeon).", "Together these used 2.2 vCPU-hours."]}}